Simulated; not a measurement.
{"formula": "Sr4Fe3InO12", "space_group": "Im-3m", "property": "band gap", "method": {"name": "HSE06, without phonons or spin–orbit coupling", "program": "dft", "known_error": "In our tests HSE06 and r²SCAN disagreed on which magnets are half-metals, as on Co₂MnSi and Co₂FeSi, and we have no test of one spin's gap against measurement."}, "notes": ["HSE06 exaggerates a metal's splitting of the spins, and can make a half-metal of one that really has no such gap, or no moments.", "The calculation keeps the crystal's symmetry, so it could miss a gap that needs orbitals or charges to order, or atoms to pair.", "The remaining notes are on the crystal's structure and ground state.", "r²SCAN+U can choose the wrong magnetic order, or give one to a crystal that really has none."], "caution": "The crystal's structure or ground state is in some doubt; see the notes after the results.", "values": {"band_gap_eV": 0.0, "gap_of_one_spin_eV": 2.48, "sizes_of_the_largest_moments_within_atomic_spheres_μB": {"Fe": 3.26}}, "structure": {"cell": {"a": 7.819}, "sites": [["Sr", "8c", 0.25, 0.25, 0.25], ["Fe", "6b", 0, 0.5, 0.5], ["In", "2a", 0, 0, 0], ["O", "12d", 0.25, 0, 0.5], ["O", "12e", 0.2663, 0, 0]], "relaxed_in": "r²SCAN+U (U = 2.5 eV on Fe)", "starting_structure": "a calculated one from the Alexandria database"}, "ground_state": {"method": "r²SCAN+U", "program": "dft", "energy_above_hull_meV_per_atom": 39, "band_gap_eV": 0.0, "magnetic_order": "ferromagnetic"}, "notes_on_the_results": {"notes": ["It is a half-metal in HSE06: the minority spin has a gap of 2.48 eV, with the Fermi level about 0.5 eV above the gap's lower edge.", "In r²SCAN+U it is a half-metal too.", "The remaining notes are on the crystal's structure and ground state.", "The Fe ions lie on a symmetry axis and, by a rough count from the net moment, may have their d level partly filled, and no run started from a Jahn–Teller distortion that alternates from ion to ion. So r²SCAN+U could have missed a gap that needs such a distortion, or an order of the orbitals or charges.", "The crystal comes out as a metal with its U, which suits insulators: a U favours moments, and an order of charges or orbitals that would open a gap can be missed."]}, "run_times": {"this_property": ["HSE06 single point with band energies, 2 runs (20 atoms, 4×4×4 k-mesh, bands at 4 k-points, spin-polarised): 67 to 72 s each on 16 vCPUs (AMD EPYC).", "PBEsol+U single point, 6 runs (20 atoms, 3×3×3 k-mesh, spin-polarised): 8 to 13 s each on 4 vCPUs (AMD EPYC), summing to 58 s.", "PBEsol+U search for the lowest filling of the orbitals (20 atoms, 3×3×3 k-mesh, spin-polarised, light settings): 2.0 min on 4 vCPUs (AMD EPYC).", "Together these used 49 vCPU-minutes."]}}